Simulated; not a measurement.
{"formula": "ScTiFeSi2", "space_group": "C2/m", "property": "magnetic ground state among collinear orders", "method": {"name": "r²SCAN", "program": "dft", "known_error": "On metals of V to Ni other than oxides and halides in our tests, it told rightly whether a magnet has a net moment or is an antiferromagnet in 82 of 96, made strong magnets' net moments 14% too large on average, and gave moments to 13 of 22 that have no magnetic order. Its competing phases and elements may have used any of our builds. Put on one zero, their energies agreed within 0.13 meV per atom in nine of ten, but about one magnetic run in fifty ended in another state."}, "notes": ["The moments are spins alone, and a site's is that within a sphere whose radius is about 0.4 of its atom's shortest bond.", "r²SCAN puts the magnetic metals Cr, Fe and Co too low in energy beside many of their compounds, so one that has been made can seem unstable, most of all where that element is among its competing phases.", "Plain r²SCAN's moments in the antiferromagnetic metals that we tested were about right where the measured ones are large, but 1 to 2 μB too high where those are about 2 μB or less. Plain r²SCAN also gives moments, small or large, to many metals that have no magnetic order."], "caution": "Some of these results are doubtful; see the notes after them.", "values": {"magnetic_order": "antiferromagnetic", "kind_of_order_is_decided_in_this_method": true, "net_moment_μB_per_formula_unit": 0.0, "site_moments_μB": {"Sc": [0.04, -0.04], "Ti": [0.25, -0.25], "Fe": [1.34, -1.34]}, "list_of_orders": [{"order": "the ground state's order (spins opposed in all of the Fe–Fe pairs at 2.91 Å, all at 4.60 Å and all at 6.05 Å)", "energy_meV_per_magnetic_atom": -23}, {"order": "spins opposed in all of the Fe–Fe pairs at 2.91 Å, all at 4.60 Å and none at 6.05 Å", "energy_meV_per_magnetic_atom": -20}, {"order": "spins opposed in half of the Fe–Fe pairs at 2.91 Å, none at 4.60 Å and none at 6.05 Å (1.0 μB on Fe)", "energy_meV_per_magnetic_atom": -8.7}, {"order": "spins opposed in half of the Fe–Fe pairs at 2.91 Å, none at 4.60 Å and all at 6.05 Å (1.0 μB on Fe)", "energy_meV_per_magnetic_atom": -6.7}, {"order": "no moments", "energy_meV_per_magnetic_atom": 0}]}, "structure": {"cell": {"a": 9.524, "b": 3.915, "c": 9.31, "beta": 119.56}, "sites": [["Sc", "4i", 0.0061, 0, 0.1786], ["Ti", "4i", 0.1768, 0, 0.5982], ["Fe", "4i", 0.2795, 0, 0.1293], ["Si", "4i", 0.3495, 0, 0.9251], ["Si", "4i", 0.4795, 0, 0.6174]], "relaxed_in": "r²SCAN", "starting_structure": "a calculated one from the Open Quantum Materials Database"}, "ground_state": {"method": "r²SCAN", "program": "dft", "energy_above_hull_meV_per_atom": 93}, "notes_on_the_results": {"notes": ["By their coarse meshes of k-points, the list's energies can be several meV off.", "Spins are opposed in all of the Fe–Fe pairs at 2.93 Å and in none at 3.91 Å. The spins form alternating (001) layers, 2.1 to 6.0 Å apart.", "This is the lowest state found from 19 collinear starts. The list's distances and energies, per Fe, are from rougher runs with fewer k-points, on the structure relaxed from parallel spins. With the two compared states relaxed and with the full k-points, this state lies 37 meV per Fe below the state without moments. The list leaves out further states, from −2.1 up."]}}